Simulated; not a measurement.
{"formula": "CrMn3Ge", "space_group": "Cm", "property": "orbital make-up of the electronic states", "method": {"name": "r²SCAN, with Löwdin's projections of the states", "program": "our DFT code", "known_error": "In our tests on 61 crystals, our DFT code and VASP agreed within 0.05 eV on a centre and 1 point on a share nine times in ten, but another choice of orbitals often changes a share by 10 to 60% of itself, and typically moves a centre by 0.1 eV, or by 0.3 for an early metal's d and 0.7 for a metal's p."}, "notes": ["Our DFT code projects the states on free atoms' orbitals, made orthogonal by Löwdin's method, and our own script averages over energy, so counts and shares are approximate.", "A shell's centre is the mean energy of the middle 80% of its filled states, over all its element's atoms, and its marks are the means around their 10% and 90% points. Its count includes its share of the bonds, so a formally empty shell has one too.", "Energies are from the Fermi level, and states are counted down to −12 eV, or −17 for Cr 3d, Ge 4s and Ge 4p. A shell may have gaps between its marks, so its centre is a mean and needn't be a level. Weight in a distant band can pull a mark far out, and the centre too.", "Densities of states are of both spins, and are converged to about 5%, except beside narrow peaks and in dips. Those at the Fermi level are averaged over about 0.1 eV, so beside a steep edge they take in its tail.", "The rest of the states lies in shells that aren't named, such as most elements' outer s, or in no orbital, as between the atoms. Most metals' empty p shells aren't projected on, so their neighbours' counts and shares take in part of that weight.", "The remaining notes are on the crystal's structure and ground state.", "r²SCAN puts the magnetic metals Cr, Fe and Co too low in energy beside many of their compounds, so one that has been made can seem unstable, most of all where that element is among its competing phases.", "r²SCAN can give a metal moments that are too large, or that the real one lacks, and can choose the wrong order.", "r²SCAN's large moments on Mn made several metals' volumes over 5% too large in our tests."], "caution": "The crystal's structure or ground state is in some doubt; see the notes after the results.", "values": {"filled_shells": {"Cr 3d": {"electrons_per_atom": 5.1, "centre_eV": -2.45, "lower_mark_eV": -4.4, "upper_mark_eV": -0.8}, "Mn 3d": {"electrons_per_atom": 5.6, "centre_eV": -3.25, "lower_mark_eV": -4.7, "upper_mark_eV": -1.3}, "Ge 4s": {"electrons_per_atom": 1.5, "centre_eV": -9.56, "lower_mark_eV": -10.8, "upper_mark_eV": -3.5}, "Ge 4p": {"electrons_per_atom": 3.5, "centre_eV": -4.01, "lower_mark_eV": -6.3, "upper_mark_eV": -1.0}}, "states_at_the_fermi_level_per_eV_per_atom": 0.66, "mean_states_per_eV_per_atom_in_ranges_from_the_fermi_level": {"−1.5 to 0 eV": 0.57, "−0.3 to 0 eV": 0.54, "0 to 0.3 eV": 0.59, "0 to 1.5 eV": 0.91}, "shares_at_the_fermi_level_percent": {"Mn 3d": 53, "Cr 3d": 22, "Ge 4p": 9, "Ge 4s": 1, "the rest": 15}, "states_at_the_fermi_level_per_eV_per_atom_of_its_element": {"Cr 3d": 0.71, "Mn 3d": 0.59, "Ge 4s": 0.031, "Ge 4p": 0.3}}, "structure": {"cell": {"a": 8.773, "b": 3.929, "c": 5.832, "beta": 134.6}, "sites": [["Cr", "2a", 0, 0, 0], ["Mn", "2a", 0.1926, 0, 0.8031], ["Mn", "2a", 0.3991, 0, 0.6059], ["Mn", "2a", 0.598, 0, 0.3965], ["Ge", "2a", 0.799, 0, 0.2027]], "relaxed_in": "r²SCAN", "starting_structure": "a calculated one from the Alexandria database"}, "ground_state": {"method": "r²SCAN", "program": "our DFT code", "energy_above_hull_meV_per_atom": 56, "magnetic_order": "antiferromagnetic"}, "notes_on_the_results": {"notes": ["Within 1.5 eV of the Fermi level the density of states, per eV and atom and averaged over about 0.1 eV, is highest (1.23) at +1.45 eV. Within 1.5 eV of the Fermi level it is lowest (0.37) at −1.40 eV.", "The remaining notes are on the crystal's structure and ground state.", "The crystal's relaxation moved far from the starting structure."]}, "run_times": {"this_property": ["Our DFT code, r²SCAN single point with density of states (10 atoms, 400 k-points, 2,888-point k-mesh for the density of states, spin-polarised): 1.8 min on 16 vCPUs (AMD EPYC)."]}}